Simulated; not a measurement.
{"formula": "MgFeTiO4", "space_group": "P4_1", "property": "effective masses", "method": {"name": "r²SCAN+U without spin–orbit coupling or phonons, as the bare bands' conductivity masses, averaged over each edge's carriers at 300 K", "program": "The DFT code and BoltzTraP2 26.3.1"}, "notes": ["A carrier's mass is the harmonic mean over directions.", "The distance to the next band is the least at one k-point, among the states within 0.1 eV of the edge.", "A density-of-states mass is that of one band with both spins which would hold as many carriers.", "The moments are held in their order, which a real crystal may have lost at 300 K. Another order, even of nearly the same energy, can halve or double a heavy mass.", "These masses can depend strongly on the U, and with the same U two codes differed by a quarter in one of our tests. Real carriers in such a crystal may hop as small polarons, which are left out.", "Coordinates of k are in the reciprocal axes of the conventional cell.", "The remaining notes are on the crystal's structure and ground state.", "In our tests on oxides, the gap in r²SCAN with a U missed measured ones by 0.5 eV on average, and was about as often too wide as too narrow.", "r²SCAN+U can choose the wrong magnetic order, or give one to a crystal that really has none.", "With a U, an order of the d orbitals can distort a crystal far more than it really does."], "caution": "Some of these results are doubtful; see the notes after them.", "values": {"electron_mass_mₑ": 1.7, "electron_masses_by_direction_mₑ": {"in the ab plane": 1.4, "along c": 2.5}, "electron_density_of_states_mass_mₑ": 1.0, "effective_density_of_conduction_states_at_300_K_per_cm3": 2.6e+19, "conduction_bottom_at": "Γ", "distance_to_the_next_conduction_band_of_its_spin_eV": 0.1, "distance_to_the_conduction_bottom_of_the_other_spin_eV": 0.4, "hole_mass_mₑ": 26, "hole_masses_by_direction_mₑ": {"in the ab plane": 38, "along c": 16}, "hole_density_of_states_mass_mₑ": 15, "effective_density_of_valence_states_at_300_K_per_cm3": 1.4e+21, "valence_top_at": "near k = (0.5, 0.5, 0.25)", "distance_to_the_next_valence_band_of_its_spin_eV": 0.0, "distance_to_the_valence_top_of_the_other_spin_eV": 0.79}, "structure": {"cell": {"a": 5.973, "c": 8.502}, "sites": [["Mg", "4a", 0.0002, 0.2517, 0], ["Fe", "4a", 0.2534, 0.5004, 0.7482], ["Ti", "4a", 0.2429, 0.7524, 0.1243], ["O", "4a", 0.0004, 0.2419, 0.2458], ["O", "4a", 0.009, 0.2505, 0.7529], ["O", "4a", 0.2404, 0.4952, 0.4958], ["O", "4a", 0.2507, 0.4955, 0.0035]], "relaxed_in": "r²SCAN+U (U = 2.5 eV on Fe and 1.4 eV on Ti)", "starting_structure": "a calculated one from the Open Quantum Materials Database"}, "ground_state": {"method": "r²SCAN+U", "program": "dft", "energy_above_hull_meV_per_atom": 14, "magnetic_order": "ferromagnetic", "kind_of_order_is_decided_in_this_method": false}, "notes_on_the_results": {"notes": ["HSE06 puts the valence top at M, so the holes' masses may differ from these.", "The remaining notes are on the crystal's structure and ground state.", "The crystal's structure is within 0.1 Å of space group P4_122.", "The crystal's relaxation began in space group P4_122 with 28 atoms in the primitive cell, and didn't keep that symmetry.", "The lowest calculated mixture of competing phases rests on the fitted energy of Fe, with which that metal's compounds are usually off by 0.1 eV for each of its atoms, and seldom by over 0.3. Alloys and other metal-rich compounds of Fe are left out in r²SCAN+U, and one of them might lower the mixture.", "The magnetic order is undecided, since the lowest states are too close to rank with confidence.", "The gap depends on the order: in r²SCAN+U and on the same k-points, another state, with opposed spins and no net moment, has a gap that is 0.21 eV wider."], "on_the_method": {"known_error": "We have no test on magnets or on bands as narrow as its holes', whose masses depend strongly on the functional and the U, and whose real carriers often hop as small polarons."}}, "run_times": {"this_property": ["r²SCAN+U single point with band energies, 8 runs (28 atoms, 192 k-points, spin-polarised): from 24 s (bands at 1 k-point) to 2.1 min (bands at 160 k-points) on 16 vCPUs, summing to 11 min.", "BoltzTraP2, band interpolation and Boltzmann transport (28 atoms, 12 bands, 328 irreducible k-points): 6 s on 4 vCPUs (AMD EPYC).", "Together these used 3.1 vCPU-hours."]}}